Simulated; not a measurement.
{"formula": "Ba2Rh2Cu", "space_group": "Immm", "property": "Bader charges", "method": {"name": "r²SCAN, with Bader's analysis of the density", "program": "our DFT code", "known_error": "In our tests on over 100 crystals, our DFT code's and VASP's mean charges of an element differed by 0.01 e in the median, and by about 0.3 e at most, in perchlorates, where our DFT code's match a calculation with all the electrons."}, "notes": ["A Bader charge is not an oxidation state: in a salt it's usually smaller, and in an alloy it also counts how the atoms share the space.", "Our own script averages the atoms' charges, and gives any maximum of the density on a bond between two like atoms of a non-metal or metalloid to those atoms.", "Electrons between the atoms, as in an electride, count as an atom's unless the density has a maximum there."], "structure": {"cell": {"a": 4.267, "b": 5.859, "c": 9.534}, "sites": [["Ba", "4i", 0, 0, 0.308], ["Rh", "4g", 0, 0.2345, 0], ["Cu", "2b", 0, 0.5, 0.5]], "relaxed_in": "r²SCAN", "starting_structure": "a calculated one from the Alexandria database"}, "values": {"mean_charges_e": {"Ba": 1.08, "Rh": -0.96, "Cu": -0.23}, "mean_basin_volumes_Å3": {"Ba": 26.0, "Rh": 24.4, "Cu": 18.5}}, "ground_state": {"method": "r²SCAN", "program": "our DFT code", "energy_above_hull_meV_per_atom": 41, "magnetic_order": "none"}, "run_times": {"this_property": ["Our DFT code, r²SCAN single point with Bader charges (5 atoms, 800 k-points): 22 s on 4 vCPUs (AMD EPYC)."]}}